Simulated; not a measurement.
{"material": "amorphous SiO₂/largely crystalline HfO₂ with an oxide layer of 75% Sn and 25% Ag", "family": "dipole layers between amorphous silica and largely crystalline hafnia", "design": {"dopant": "Sn", "codopant": "Ag", "share": 25}, "added_cations_1e14_per_cm2": {"Ag": 1.81, "Sn": 5.44}, "method": "Learned potentials made this structure. NEP89 quenched the two films, and PET-MAD relaxed them, and then, with every mass set to 25 u, melted the middle of the stack at 5000 K, held it at 3200 K for 4.5 ps, cooled it to 1400 K in 9 ps and then to 100 K, and relaxed it. r²SCAN at 500 eV (PAW, Γ point, dipole correction) then relaxed it for up to 12 steps, towards 0.12 eV/Å. Atoms tagged 0 stayed where the potentials put them, and those tagged 2 moved as one body. The undoped stacks' and crystalline oxides' values were calculated beforehand in the DFT code, with the same PAW files. A threshold shift is the vacuum step of a blank, which is the same stack with a layer of HfO₂, less this stack's.", "check_against_measurements": "This method missed its check: for six elements, differences between mean shifts were 0.32 V off, where 0.25 was allowed and predicting no change gives 0.44. That supports a large change's direction, and not its size. The other quantities are unchecked. No measured shift was compared for Ag. No measured shift was compared for Sn.", "limits": "There is no silicon channel, gate metal or fixed charge, and the layer was put at the interface by hand. The potentials have no explicit long-range electrostatics. PET-MAD's energies favour large dipoles more than r²SCAN's do, so it probably exaggerates differences between layers. The slab's free faces can set its gap. The melt's height is fixed by an assumed volume for each oxide, which the added thickness mostly repeats.", "note": "This is one small glass. Its step scatters from glass to glass by 0.6 to 1.2 V, depending on the layer, so only the mean of many is a prediction. A state's shares are as the DFT code divides it among the atoms, and another division would give other shares.", "zero_of_the_shifts": "The blank only adds HfO₂ to HfO₂, which should shift nothing, yet its vacuum step lies 0.26 ± 0.05 V from that of the stack with no layer, for an unknown cause. So the zero of these shifts is unsure by about that much, and those from the blank were mostly more negative than the measured ones. This layer's mean shift is negative from the blank and positive from the stack with no layer, so the calculation doesn't show which way it moves a threshold.", "threshold_shift_of_all_cells_V": {"mean": -0.268, "standard_error": 0.071, "cells": 116, "mean_from_the_stack_with_no_layer": 0.018}, "r2SCAN": {"vacuum_step_hafnia_less_silica_eV": -0.623, "slab_gap_eV": 1.463, "highest_filled_state_shares": {"O": 0.42, "Si": 0.0, "Hf": 0.03, "Sn": 0.0, "Ag": 0.55}, "lowest_empty_state_shares": {"O": 0.58, "Si": 0.03, "Hf": 0.02, "Sn": 0.3, "Ag": 0.07}, "threshold_shift_V": -0.729, "largest_force_left_eV_per_angstrom": 0.074, "dopants": {"Ag": {"effective_coordination_number": 3.83, "oxygen_bond_angstrom": 2.397, "share_of_its_oxygens_on_Si": 0.0, "share_of_its_oxygens_on_Hf": 0.88}, "Sn": {"effective_coordination_number": 4.47, "oxygen_bond_angstrom": 1.992, "share_of_its_oxygens_on_Si": 0.43, "share_of_its_oxygens_on_Hf": 0.43}}, "Si_O_Si_bridges": 43, "oxygens_on_one_Si": 10, "O_O_bonds": 0}, "structure_from_the_learned_potentials": {"cell_angstrom": [10.5, 10.5, 29.0], "elements": "O O O O Si O O Si O Si O Si O O O O O Si Si O O Si Si Si O Si O O O Si O O O Si Si O O O Si O Si O O Si O Si O O Si O O O O O Si O O O O O O Si O Si Si O O O Si O O Si O O Hf O O O O O Hf O Hf Hf O O O Hf Hf O Hf Hf O O Hf Hf O O O O O O O O O Hf O O Hf Hf O O O O O O O Hf O O O Hf Hf Hf O Hf Hf O O O Hf O O O Hf O O O Hf O Hf O Hf O O O Sn Sn Sn O Ag O O Ag O Sn O Sn Sn O O O O O O", "tags": "111010101100111010101010011111110101000001110000000000011001110011110001112212122212112122222111111122121221212212112121112111222212211221112122111111111111111111111", "positions_angstrom": [[6.271, 8.794, 12.686], [8.062, 8.296, 9.723], [9.702, 1.868, 12.033], [5.884, 2.443, 5.492], [0.291, 2.707, 11.175], [0.564, 1.267, 5.407], [7.121, 2.018, 12.134], [8.22, 1.629, 8.292], [8.821, 5.948, 9.269], [2.834, 6.032, 10.144], [4.979, 0.571, 7.257], [3.121, 4.092, 7.675], [8.399, 10.313, 11.098], [0.147, 9.172, 9.658], [6.225, 4.283, 13.2], [8.508, 2.124, 5.252], [9.634, 8.395, 11.981], [9.2, 8.319, 5.869], [1.445, 8.4, 8.989], [8.0, 7.351, 5.263], [5.561, 0.84, 9.879], [5.835, 0.018, 8.51], [9.273, 9.033, 10.532], [1.862, 1.843, 8.769], [3.276, 1.653, 5.623], [4.216, 8.069, 8.951], [8.378, 2.029, 9.815], [3.194, 4.907, 9.052], [10.169, 3.957, 10.345], [5.186, 8.424, 13.875], [7.506, 4.376, 10.91], [1.528, 6.918, 9.656], [7.012, 6.582, 7.54], [8.963, 5.031, 10.588], [3.934, 6.487, 6.162], [2.93, 9.058, 9.235], [9.583, 1.3, 7.489], [5.411, 6.386, 5.467], [4.66, 1.943, 6.442], [0.157, 7.94, 5.22], [6.974, 6.236, 5.939], [3.858, 0.942, 11.952], [3.239, 1.924, 9.608], [6.47, 3.51, 11.827], [1.915, 0.639, 7.678], [9.534, 1.0, 5.885], [1.792, 3.168, 7.807], [2.84, 7.321, 5.302], [8.152, 7.243, 8.5], [7.395, 0.229, 8.104], [2.162, 9.77, 5.417], [4.149, 7.168, 7.603], [7.429, 4.682, 5.621], [3.195, 5.057, 6.387], [1.643, 8.293, 5.8], [5.088, 3.152, 11.06], [4.158, 7.012, 10.185], [9.048, 9.944, 5.618], [7.467, 2.858, 7.534], [9.486, 5.753, 11.948], [2.441, 5.417, 11.547], [8.342, 1.401, 11.298], [4.41, 3.12, 7.531], [1.981, 0.748, 6.032], [4.426, 1.714, 10.655], [0.803, 1.728, 9.988], [5.543, 8.963, 8.797], [1.211, 3.303, 12.399], [7.337, 3.072, 5.926], [9.196, 7.953, 7.472], [1.437, 8.235, 7.396], [3.706, 0.494, 13.507], [8.213, 7.114, 14.345], [0.353, 8.613, 20.073], [2.208, 0.541, 23.352], [0.455, 6.939, 23.776], [5.931, 3.375, 18.156], [2.211, 9.787, 21.768], [7.31, 0.632, 19.672], [5.708, 9.795, 21.764], [9.207, 0.542, 23.35], [5.708, 7.268, 21.965], [9.225, 10.062, 19.642], [5.708, 0.544, 23.349], [3.975, 3.494, 20.175], [5.82, 8.741, 18.145], [5.708, 2.018, 21.959], [5.644, 4.72, 19.565], [7.459, 8.381, 22.248], [7.458, 4.499, 23.721], [5.707, 5.794, 23.353], [0.459, 3.127, 22.25], [3.959, 4.498, 23.725], [9.177, 8.664, 18.093], [7.455, 7.369, 18.56], [9.207, 4.78, 19.674], [0.21, 2.629, 16.057], [7.883, 4.722, 15.591], [1.959, 3.554, 18.009], [0.393, 3.343, 20.095], [0.458, 4.497, 23.721], [9.208, 7.263, 21.955], [0.484, 0.638, 19.896], [7.461, 6.941, 23.775], [7.521, 8.624, 20.148], [7.459, 3.131, 22.247], [2.208, 7.26, 21.962], [8.215, 10.402, 14.302], [3.957, 8.379, 22.252], [0.329, 7.422, 18.346], [7.458, 9.749, 23.723], [0.456, 9.747, 23.719], [5.856, 6.214, 18.078], [2.208, 2.01, 21.96], [6.624, 1.105, 16.926], [3.991, 8.587, 20.091], [3.956, 6.94, 23.78], [9.7, 4.69, 16.299], [9.209, 2.013, 21.961], [1.664, 6.853, 13.805], [3.622, 6.941, 16.39], [2.253, 4.533, 19.671], [3.957, 3.13, 22.25], [4.157, 7.469, 18.192], [4.002, 0.562, 19.416], [2.218, 10.014, 19.492], [2.207, 5.79, 23.354], [5.707, 4.546, 21.766], [3.957, 1.69, 23.776], [3.959, 9.748, 23.725], [0.572, 2.063, 18.317], [7.457, 1.692, 23.774], [9.205, 9.791, 21.765], [1.883, 0.678, 17.826], [5.605, 10.005, 19.71], [9.209, 4.54, 21.764], [0.458, 1.688, 23.779], [3.736, 5.865, 19.328], [2.302, 5.95, 15.402], [0.726, 6.131, 16.663], [9.208, 5.793, 23.348], [7.624, 3.374, 20.094], [0.459, 8.376, 22.247], [2.21, 4.539, 21.769], [3.852, 9.343, 13.593], [9.219, 3.552, 17.973], [6.795, 5.749, 14.33], [6.455, 0.308, 15.222], [8.159, 8.716, 13.237], [9.042, 6.107, 17.928], [3.968, 2.153, 17.655], [7.484, 5.906, 19.965], [5.853, 8.945, 15.278], [9.687, 0.533, 15.856], [2.885, 4.101, 14.98], [1.482, 2.836, 14.478], [0.563, 5.876, 19.593], [7.533, 2.184, 18.369], [0.811, 5.516, 12.659], [2.153, 8.352, 18.198], [9.243, 1.015, 18.088], [0.254, 4.609, 14.452], [4.933, 1.167, 14.354], [5.121, 6.792, 14.013], [2.283, 1.041, 14.098]]}, "structure_after_r2SCAN": {"cell_angstrom": [10.5, 10.5, 29.0], "elements": "O O O O Si O O Si O Si O Si O O O O O Si Si O O Si Si Si O Si O O O Si O O O Si Si O O O Si O Si O O Si O Si O O Si O O O O O Si O O O O O O Si O Si Si O O O Si O O Si O O Hf O O O O O Hf O Hf Hf O O O Hf Hf O Hf Hf O O Hf Hf O O O O O O O O O Hf O O Hf Hf O O O O O O O Hf O O O Hf Hf Hf O Hf Hf O O O Hf O O O Hf O O O Hf O Hf O Hf O O O Sn Sn Sn O Ag O O Ag O Sn O Sn Sn O O O O O O", "tags": "111010101100111010101010011111110101000001110000000000011001110011110001112212122212112122222111111122121221212212112121112111222212211221112122111111111111111111111", "positions_angstrom": [[6.31, 8.75, 12.595], [8.074, 8.285, 9.73], [9.716, 1.882, 12.024], [5.884, 2.443, 5.492], [0.316, 2.707, 11.165], [0.564, 1.267, 5.407], [7.136, 1.999, 12.128], [8.22, 1.629, 8.292], [8.819, 5.938, 9.255], [2.849, 6.032, 10.139], [4.979, 0.571, 7.257], [3.121, 4.092, 7.675], [8.435, 10.321, 11.06], [0.162, 9.173, 9.639], [6.254, 4.253, 13.216], [8.508, 2.124, 5.252], [9.669, 8.401, 11.963], [9.2, 8.319, 5.869], [1.458, 8.401, 8.988], [8.0, 7.351, 5.263], [5.564, 0.853, 9.863], [5.835, 0.018, 8.51], [9.294, 9.032, 10.518], [1.862, 1.843, 8.769], [3.276, 1.653, 5.623], [4.224, 8.067, 8.95], [8.384, 2.039, 9.808], [3.201, 4.904, 9.05], [10.187, 3.959, 10.339], [5.235, 8.407, 13.802], [7.536, 4.369, 10.932], [1.544, 6.919, 9.65], [7.012, 6.582, 7.54], [8.98, 5.032, 10.581], [3.934, 6.487, 6.162], [2.942, 9.058, 9.23], [9.583, 1.3, 7.489], [5.411, 6.386, 5.467], [4.66, 1.943, 6.442], [0.157, 7.94, 5.22], [6.974, 6.236, 5.939], [3.89, 0.927, 11.921], [3.235, 1.939, 9.611], [6.492, 3.497, 11.835], [1.915, 0.639, 7.678], [9.534, 1.0, 5.885], [1.792, 3.168, 7.807], [2.84, 7.321, 5.302], [8.152, 7.243, 8.5], [7.395, 0.229, 8.104], [2.162, 9.77, 5.417], [4.149, 7.168, 7.603], [7.429, 4.682, 5.621], [3.195, 5.057, 6.387], [1.643, 8.293, 5.8], [5.113, 3.155, 11.051], [4.172, 7.01, 10.179], [9.048, 9.944, 5.618], [7.467, 2.858, 7.534], [9.521, 5.788, 11.914], [2.455, 5.418, 11.54], [8.365, 1.4, 11.29], [4.41, 3.12, 7.531], [1.981, 0.748, 6.032], [4.438, 1.728, 10.643], [0.789, 1.718, 9.966], [5.548, 8.962, 8.79], [1.274, 3.273, 12.354], [7.337, 3.072, 5.926], [9.196, 7.953, 7.472], [1.437, 8.235, 7.396], [3.752, 0.476, 13.474], [8.242, 7.066, 14.306], [0.516, 8.582, 19.967], [2.374, 0.504, 23.246], [0.622, 6.903, 23.67], [6.113, 3.362, 18.04], [2.378, 9.751, 21.662], [7.463, 0.609, 19.56], [5.875, 9.758, 21.658], [9.373, 0.505, 23.244], [5.875, 7.231, 21.859], [9.388, 10.03, 19.545], [5.874, 0.508, 23.243], [4.141, 3.468, 20.056], [5.978, 8.719, 18.033], [5.874, 1.981, 21.853], [5.792, 4.686, 19.457], [7.626, 8.345, 22.142], [7.625, 4.462, 23.615], [5.874, 5.757, 23.247], [0.626, 3.09, 22.144], [4.126, 4.462, 23.619], [9.342, 8.641, 17.992], [7.609, 7.343, 18.459], [9.367, 4.758, 19.591], [0.311, 2.615, 15.974], [7.95, 4.707, 15.583], [2.107, 3.536, 17.895], [0.56, 3.31, 19.989], [0.624, 4.46, 23.615], [9.375, 7.226, 21.849], [0.65, 0.604, 19.799], [7.628, 6.905, 23.669], [7.679, 8.601, 20.038], [7.625, 3.095, 22.141], [2.374, 7.223, 21.856], [8.275, 10.382, 14.211], [4.123, 8.343, 22.146], [0.494, 7.397, 18.249], [7.625, 9.713, 23.617], [0.623, 9.71, 23.613], [6.009, 6.187, 17.972], [2.375, 1.974, 21.854], [6.859, 1.098, 16.798], [4.157, 8.549, 19.977], [4.122, 6.903, 23.674], [9.8, 4.688, 16.236], [9.376, 1.976, 21.855], [1.683, 6.901, 13.77], [3.781, 6.942, 16.281], [2.411, 4.499, 19.568], [4.124, 3.094, 22.144], [4.313, 7.447, 18.097], [4.159, 0.531, 19.354], [2.377, 9.975, 19.395], [2.374, 5.754, 23.248], [5.874, 4.509, 21.66], [4.124, 1.654, 23.67], [4.126, 9.712, 23.619], [0.74, 2.031, 18.226], [7.623, 1.655, 23.668], [9.372, 9.754, 21.659], [2.053, 0.648, 17.733], [5.766, 9.973, 19.613], [9.375, 4.503, 21.658], [0.624, 1.652, 23.673], [3.878, 5.834, 19.203], [2.442, 5.973, 15.315], [0.886, 6.084, 16.578], [9.374, 5.756, 23.242], [7.777, 3.346, 19.991], [0.625, 8.34, 22.141], [2.377, 4.502, 21.663], [3.903, 9.329, 13.55], [9.37, 3.531, 17.889], [6.805, 5.711, 14.366], [6.522, 0.303, 15.13], [8.178, 8.668, 13.207], [9.2, 6.087, 17.821], [4.134, 2.143, 17.569], [7.646, 5.882, 19.856], [5.946, 8.933, 15.183], [9.783, 0.478, 15.785], [2.971, 4.122, 14.842], [1.566, 2.836, 14.417], [0.717, 5.844, 19.483], [7.701, 2.165, 18.28], [0.832, 5.545, 12.646], [2.31, 8.32, 18.094], [9.407, 0.996, 18.004], [0.287, 4.588, 14.368], [4.988, 1.158, 14.3], [5.161, 6.775, 13.952], [2.341, 1.034, 14.067]]}, "run_times": ["melt and quench of 2 cells with the learned potential PET-MAD, 64 runs (165 atoms): 2,189 to 5,012 s each on 4 vCPUs (AMD EPYC, Intel Xeon).", "r²SCAN relaxation, 127 runs (165 atoms): 136 to 1,533 s each on 16 vCPUs (AMD EPYC, Intel Xeon).", "HSE06 single point, 4 runs (165 atoms): 758 to 1,166 s each on 16 vCPUs (Intel Xeon)."]}